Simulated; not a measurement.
{"formula": "Cu5Au6Zn", "space_group": "P2/m", "property": "Bader charges", "method": {"name": "r²SCAN, with Bader's analysis of the density", "program": "our DFT code", "known_error": "In our tests on over 100 crystals, our DFT code's and VASP's mean charges of an element differed by 0.01 e in the median, and by about 0.3 e at most, in perchlorates, where our DFT code's match a calculation with all the electrons."}, "notes": ["A Bader charge is not an oxidation state: in a salt it's usually smaller, and in an alloy it also counts how the atoms share the space.", "Our own script averages the atoms' charges, and gives any maximum of the density on a bond between two like atoms of a non-metal or metalloid to those atoms.", "Electrons between the atoms, as in an electride, count as an atom's unless the density has a maximum there.", "The values leave out spin–orbit coupling."], "structure": {"cell": {"a": 4.552, "b": 5.783, "c": 6.766, "beta": 98}, "sites": [["Cu", "1a", 0, 0, 0], ["Cu", "2m", 0.3354, 0, 0.6664], ["Cu", "2n", 0.3364, 0.5, 0.664], ["Au", "2j", 0.5, 0.2488, 0], ["Au", "4o", 0.1648, 0.249, 0.3339], ["Zn", "1b", 0, 0.5, 0]], "relaxed_in": "r²SCAN", "starting_structure": "a calculated one from the Alexandria database"}, "values": {"mean_charges_e": {"Cu": 0.35, "Au": -0.4, "Zn": 0.65}, "mean_basin_volumes_Å3": {"Cu": 11.1, "Au": 18.4, "Zn": 10.9}}, "ground_state": {"method": "r²SCAN", "program": "our DFT code", "energy_above_hull_meV_per_atom": 0, "magnetic_order": "none"}, "run_times": {"this_property": ["Our DFT code, r²SCAN single point with Bader charges (12 atoms, 528 k-points): 32 s on 16 vCPUs (AMD EPYC)."]}}